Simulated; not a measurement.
{"formula": "La3MgAlS7", "space_group": "P6_3", "property": "point defect", "of": {"defect": "Be on Al's site"}, "method": {"name": "HSE06 supercell at one k-point, with the atoms held where r²SCAN left them after a search in PBEsol, and corrected for its size", "program": "VASP 6.6.1, with our DFT code for the band gap and the permittivities, and pydefect 0.10.1 for the correction"}, "notes": ["Charges from +1 to −1 were calculated, in a supercell of 48 atoms whose images lie 10.3 Å apart. There, at one mean-value k-point, away from Γ, VASP relaxed ten defect structures with PBEsol, and then, with r²SCAN, the best at each charge that the defect held. A relaxation stops, often at its first step in the second functional, once it is predicted to gain under 4 meV more in the first or 8 meV in the second, and that gain is counted. One that runs out of steps may have up to 50 meV left. The size correction (after Kumagai and Oba) uses a static permittivity of 15.4 to 20.0 by axis.", "This Be has no valence electron left to give once the defect's charge is −1, so at +1 the further holes are on the host's atoms. Only the nearest neighbours are listed, so longer bonds may be left out.", "The remaining notes are on the crystal's structure and ground state.", "The gap in r²SCAN is typically 20 to 30% too narrow, by our tests."], "caution": "Some of these results are doubtful; see the notes after them.", "values": {"host_band_gap_eV": 3.37, "stable_charges": [1, -1], "transition_levels": [{"charges": "+1/-1", "above_valence_band_eV": 0.73, "below_conduction_band_eV": 2.64}]}, "structure": {"cell": {"a": 10.251, "c": 6.116}, "sites": [["La", "6c", 0.1396, 0.376, 0], ["Mg", "2a", 0, 0, 0.2909], ["Al", "2b", "1/3", "2/3", 0.4201], ["S", "2b", "1/3", "2/3", 0.7834], ["S", "6c", 0.0886, 0.234, 0.5473], ["S", "6c", 0.1031, 0.5833, 0.2743]], "relaxed_in": "r²SCAN", "starting_structure": "a calculated one from the Materials Project"}, "ground_state": {"method": "r²SCAN", "program": "our DFT code", "energy_above_hull_meV_per_atom": 0, "magnetic_order": "none"}, "notes_on_the_results": {"notes": ["VASP then ran HSE06 on four of the defect's structures and on the perfect cell, with the atoms held. Those are the states that were stable in r²SCAN or might become so, and the hybrid hasn't tested any other charge. The valence-band top is the perfect cell's highest level, moved by r²SCAN's step from its k-point to the true top, and the gap of 3.4 eV is HSE06's by our DFT code.", "As the Fermi level rises through the gap, the defect's charge goes from +1 to −1. (+1/−1) lies 0.73 eV above the valence-band top and 2.64 eV below the conduction-band bottom. It takes more than one electron at once (negative U), and there the charge 0 lies 0.44 eV higher.", "Counting from the valence-band top, the study from r²SCAN's energies, in the same gap, has (+1/−1) at 0.63 eV.", "At a charge of −1, it has 4 S at 2.11 to 2.14 Å, where Al had 4 S at 2.22 to 2.25 Å. At a charge of +1, it has 4 S at 2.02 to 2.29 Å, where Al had 4 S at 2.22 to 2.25 Å, and lies 0.4 Å off the site, and one S atom has moved 1.2 Å off its site, and two S have formed a bond of 2.10 Å.", "Much of the conduction-band bottom lies on La, whose 4f levels r²SCAN misplaces, so the defect's levels are less sure than usual.", "HSE06 often makes so wide a gap too narrow, by a few tenths of an eV or, in the widest, by over 2 eV, so levels may lie further from one edge or both than is given, and one just inside the true gap may be missed."], "on_the_method": {"known_error": "Only two deep acceptors' levels were checked, which were 0.06 and 0.13 eV deeper than measured."}}, "run_times": {"this_property": ["Our DFT code, r²SCAN single point (24 atoms, 36 k-points): 25 s on 4 vCPUs (Intel Xeon).", "Our DFT code, HSE06 single point with band energies (24 atoms, 36 k-points, bands at 1 k-point): 2.5 min on 32 vCPUs (Intel Xeon).", "Our DFT code, r²SCAN single point with band energies (24 atoms, 45 k-points, bands at 4 k-points): 27 s on 4 vCPUs (Intel Xeon).", "Our DFT code, r²SCAN DFPT Γ-point phonons, permittivity and Born charges with their ground state (24 atoms, 36 k-points, further k-points of its own for the field's response): 2.2 min on 16 vCPUs (AMD EPYC).", "pydefect, finite-size charge corrections, 18 runs: 2 to 3 s each on 4 vCPUs (AMD EPYC), summing to 38 s.", "Its runs, timed or not, include those on the perfect crystal, and the semilocal search for the defect's structures."]}}